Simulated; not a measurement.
{"material": "amorphous SiO₂/largely crystalline HfO₂ with an oxide layer of 50% Be and 50% Tm", "family": "dipole layers between amorphous silica and largely crystalline hafnia", "design": {"dopant": "Be", "codopant": "Tm", "share": 50}, "added_cations_1e14_per_cm2": {"Be": 3.63, "Tm": 3.63}, "method": "Learned potentials made this structure. NEP89 quenched the two films, and PET-MAD relaxed them, and then, with every mass set to 25 u, melted the middle of the stack at 5000 K, held it at 3200 K for 4.5 ps, cooled it to 1400 K in 9 ps and then to 100 K, and relaxed it. r²SCAN in our DFT code at 500 eV (PAW, Γ point, dipole correction) then relaxed it for up to 12 steps, towards 0.12 eV/Å. Atoms tagged 0 stayed where the potentials put them, and those tagged 2 moved as one body. The undoped stacks' and crystalline oxides' values were calculated beforehand in our DFT code, with the same PAW files. A threshold shift is the vacuum step of a blank, which is the same stack with a layer of HfO₂, less this stack's. The learned potential is poor for open 4f shells, so it melted Lu in place of Tm, and only the DFT relaxation tells the two apart. There Tm is trivalent, with its 4f electrons held in the core, so their levels are left out of the gap.", "check_against_measurements": "This method missed its check: for six elements, differences between mean shifts were 0.32 V off, where 0.25 was allowed and predicting no change gives 0.44. That supports a large change's direction, and not its size. The other quantities are unchecked. No measured shift was compared for Be. No measured shift was compared for Tm.", "limits": "There is no silicon channel, gate metal or fixed charge, and the layer was put at the interface by hand. The potentials have no explicit long-range electrostatics. PET-MAD's energies favour large dipoles more than r²SCAN's do, so it probably exaggerates differences between layers. The slab's free faces can set its gap. The melt's height is fixed by an assumed volume for each oxide, which the added thickness mostly repeats.", "note": "This is one small glass. Its step scatters from glass to glass by 0.6 to 1.2 V, depending on the layer, so only the mean of many is a prediction. A state's shares are as our DFT code divides it among the atoms, and another division would give other shares.", "caution": "Some of these results are doubtful; see the notes after them.", "zero_of_the_shifts": "The blank only adds HfO₂ to HfO₂, which should shift nothing, yet its vacuum step lies 0.26 ± 0.05 V from that of the stack with no layer, for an unknown cause. So the zero of these shifts is unsure by about that much, and those from the blank were mostly more negative than the measured ones. This layer's mean shift is negative from the blank and positive from the stack with no layer, so the calculation doesn't show which way it moves a threshold.", "threshold_shift_of_all_cells_V": {"mean": -0.06, "standard_error": 0.083, "cells": 127, "mean_from_the_stack_with_no_layer": 0.203}, "r2SCAN": {"vacuum_step_hafnia_less_silica_eV": -1.929, "slab_gap_eV": 4.087, "highest_filled_state_shares": {"Si": 0.0, "O": 0.94, "Hf": 0.05, "Be": 0.0, "Tm": 0.0}, "lowest_empty_state_shares": {"Si": 0.0, "O": 0.39, "Hf": 0.61, "Be": 0.0, "Tm": 0.0}, "threshold_shift_V": -0.376, "largest_force_left_eV_per_angstrom": 0.101, "dopants": {"Be": {"effective_coordination_number": 2.52, "oxygen_bond_angstrom": 1.528, "share_of_its_oxygens_on_Si": 0.55, "share_of_its_oxygens_on_Hf": 0.45}, "Tm": {"effective_coordination_number": 5.46, "oxygen_bond_angstrom": 2.218, "share_of_its_oxygens_on_Si": 0.33, "share_of_its_oxygens_on_Hf": 0.76}}, "Si_O_Si_bridges": 41, "oxygens_on_one_Si": 14, "O_O_bonds": 0}, "structure_from_the_learned_potentials": {"cell_angstrom": [10.5, 10.5, 28.0], "elements": "Si O Si Si Si O O Si O O Si O O O O O Si O Si O O O O Si O Si Si O O O O Si O O O Si Si Si O O O Si Si Si Si O Si O O O O O O Si O O Si O O O O O O O O O Si O O Si O O Hf Hf O O O O Hf O Hf O O O O O O O Hf O O O O Hf Hf O O O Hf Hf O O Hf Hf O O O Hf O O O O O O O Hf Hf O Hf O O O O O O O O Hf O Hf O Hf Hf O O Hf O Hf O Hf O Hf Hf O Be Be Be O Tm Tm O O Be O O Tm O Tm O O O O", "tags": "000101000001100001110101011000110100001110110110101011000011010011101011212221211122111211212222122122212211221122212211112211121211211221221111111111111111111111", "positions_angstrom": [[4.517, 4.554, 6.013], [3.075, 4.313, 6.707], [4.161, 9.939, 6.031], [7.098, 7.845, 12.428], [8.043, 7.101, 6.096], [4.271, 0.25, 9.985], [4.951, 3.144, 5.357], [3.866, 0.668, 8.511], [1.1, 3.578, 8.374], [8.564, 9.489, 8.462], [5.426, 1.963, 6.374], [9.009, 0.142, 10.797], [6.023, 10.493, 14.276], [9.339, 2.092, 8.102], [1.422, 2.11, 6.266], [8.844, 5.83, 5.5], [1.598, 0.598, 6.847], [5.689, 8.229, 13.21], [4.616, 0.696, 11.474], [7.434, 8.505, 10.941], [9.036, 8.365, 6.158], [4.926, 4.468, 11.639], [6.899, 2.22, 6.94], [9.952, 4.915, 14.257], [2.257, 0.732, 8.325], [5.476, 5.857, 11.057], [8.686, 9.21, 10.08], [7.51, 6.721, 7.594], [4.508, 1.939, 7.728], [8.569, 0.456, 6.205], [2.132, 8.478, 10.31], [0.813, 8.459, 11.204], [5.689, 4.797, 7.12], [1.054, 8.75, 14.592], [2.621, 10.382, 5.811], [6.006, 6.187, 7.893], [9.541, 4.578, 6.215], [8.461, 1.982, 6.72], [4.418, 7.04, 11.118], [5.954, 5.854, 9.496], [9.978, 8.245, 10.306], [9.264, 9.726, 6.995], [4.356, 3.31, 12.643], [1.35, 7.255, 13.906], [1.624, 3.633, 6.82], [3.87, 2.101, 11.675], [9.963, 0.431, 12.104], [5.227, 0.574, 5.559], [6.728, 6.198, 12.187], [0.638, 4.596, 5.956], [10.296, 4.482, 12.726], [5.017, 7.252, 7.172], [0.661, 9.862, 12.035], [4.858, 9.496, 13.77], [9.304, 4.631, 7.849], [4.519, 5.859, 5.022], [5.155, 7.275, 5.545], [0.322, 10.137, 7.039], [7.505, 2.045, 15.237], [3.995, 10.065, 12.501], [6.736, 7.377, 5.161], [0.085, 1.929, 12.031], [4.384, 8.617, 5.124], [4.37, 9.854, 7.67], [0.952, 7.313, 12.333], [9.761, 3.706, 10.276], [9.699, 3.285, 11.821], [8.979, 3.137, 5.698], [6.2, 0.757, 11.677], [10.008, 3.449, 8.734], [5.554, 2.708, 13.588], [8.195, 2.944, 12.261], [3.702, 2.972, 21.457], [1.664, 1.244, 18.846], [8.945, 1.561, 20.972], [3.704, 1.6, 22.932], [1.954, 4.09, 21.155], [2.268, 4.406, 18.727], [0.203, 2.975, 21.453], [8.961, 7.903, 16.969], [3.762, 9.04, 17.248], [4.363, 5.481, 17.979], [5.45, 1.561, 20.971], [3.699, 6.859, 22.903], [0.13, 6.369, 14.59], [5.726, 2.875, 17.389], [2.412, 10.144, 18.137], [1.957, 9.346, 21.143], [5.734, 1.457, 18.883], [7.169, 5.594, 18.27], [7.202, 4.42, 22.976], [5.937, 5.311, 15.058], [3.698, 4.417, 22.978], [0.205, 8.23, 21.424], [5.45, 5.568, 22.541], [8.95, 4.087, 21.161], [1.626, 2.344, 17.177], [3.708, 9.656, 22.962], [8.955, 0.305, 22.549], [3.658, 3.562, 17.556], [5.45, 4.088, 21.166], [0.204, 4.42, 22.97], [7.205, 8.226, 21.428], [2.018, 2.767, 14.888], [0.201, 6.86, 22.895], [5.448, 6.815, 20.949], [3.745, 2.471, 15.823], [0.529, 4.142, 17.415], [5.459, 9.344, 21.146], [1.954, 6.819, 20.945], [2.582, 7.386, 17.008], [8.338, 4.963, 14.44], [7.199, 1.602, 22.933], [0.206, 9.657, 22.962], [0.204, 1.601, 22.923], [8.918, 1.972, 18.929], [3.706, 8.227, 21.425], [7.199, 6.86, 22.904], [7.237, 1.508, 13.194], [3.858, 7.959, 19.233], [3.062, 3.734, 13.493], [9.285, 5.122, 17.056], [8.946, 6.816, 20.946], [7.209, 9.656, 22.967], [10.292, 0.424, 18.815], [1.768, 0.88, 14.535], [5.105, 0.158, 17.455], [1.954, 5.568, 22.534], [10.242, 8.242, 19.271], [7.199, 2.973, 21.458], [0.162, 2.984, 19.297], [9.05, 6.564, 18.51], [8.952, 5.567, 22.536], [0.465, 5.911, 18.559], [7.182, 2.866, 19.42], [5.457, 0.305, 22.55], [1.958, 1.563, 20.97], [8.928, 9.462, 18.3], [8.954, 9.345, 21.144], [1.957, 0.306, 22.548], [7.53, 0.412, 18.768], [2.402, 6.405, 18.756], [5.75, 6.906, 18.67], [3.72, 9.43, 15.008], [8.648, 1.427, 16.099], [3.401, 7.939, 10.702], [2.114, 9.934, 14.589], [8.275, 7.945, 13.483], [7.43, 4.251, 16.452], [5.473, 1.434, 15.722], [9.086, 2.592, 17.063], [8.995, 0.287, 13.42], [6.945, 5.441, 13.93], [8.953, 10.442, 16.389], [2.843, 6.795, 14.1], [9.374, 8.866, 15.002], [5.316, 7.739, 16.92], [4.004, 6.154, 15.67], [2.4, 4.622, 16.219], [3.73, 2.212, 19.162], [0.177, 3.771, 15.191], [7.39, 8.106, 19.215]]}, "structure_after_r2SCAN": {"cell_angstrom": [10.5, 10.5, 28.0], "elements": "Si O Si Si Si O O Si O O Si O O O O O Si O Si O O O O Si O Si Si O O O O Si O O O Si Si Si O O O Si Si Si Si O Si O O O O O O Si O O Si O O O O O O O O O Si O O Si O O Hf Hf O O O O Hf O Hf O O O O O O O Hf O O O O Hf Hf O O O Hf Hf O O Hf Hf O O O Hf O O O O O O O Hf Hf O Hf O O O O O O O O Hf O Hf O Hf Hf O O Hf O Hf O Hf O Hf Hf O Be Be Be O Tm Tm O O Be O O Tm O Tm O O O O", "tags": "000101000001100001110101011000110100001110110110101011000011010011101011212221211122111211212222122122212211221122212211112211121211211221221111111111111111111111", "positions_angstrom": [[4.517, 4.554, 6.013], [3.075, 4.313, 6.707], [4.161, 9.939, 6.031], [7.147, 8.272, 12.442], [8.043, 7.101, 6.096], [4.327, 0.297, 9.994], [4.951, 3.144, 5.357], [3.866, 0.668, 8.511], [1.1, 3.578, 8.374], [8.564, 9.489, 8.462], [5.426, 1.963, 6.374], [9.193, 0.469, 10.63], [6.217, 10.934, 14.264], [9.339, 2.092, 8.102], [1.422, 2.11, 6.266], [8.844, 5.83, 5.5], [1.598, 0.598, 6.847], [5.715, 8.705, 13.152], [4.781, 1.067, 11.337], [7.556, 8.888, 10.977], [9.036, 8.365, 6.158], [4.898, 5.003, 11.722], [6.899, 2.22, 6.94], [10.15, 5.425, 14.124], [2.257, 0.732, 8.325], [5.552, 6.277, 11.033], [8.804, 9.475, 10.07], [7.51, 6.721, 7.594], [4.508, 1.939, 7.728], [8.569, 0.456, 6.205], [2.261, 8.775, 10.018], [1.024, 8.819, 11.017], [5.689, 4.797, 7.12], [1.222, 9.255, 14.408], [2.621, 10.382, 5.811], [6.006, 6.187, 7.893], [9.541, 4.578, 6.215], [8.461, 1.982, 6.72], [4.662, 7.592, 10.904], [5.981, 5.949, 9.499], [10.104, 8.536, 10.296], [9.264, 9.726, 6.995], [4.423, 3.636, 12.445], [1.559, 7.765, 13.754], [1.624, 3.633, 6.82], [4.16, 2.548, 11.25], [10.16, 0.771, 11.927], [5.227, 0.574, 5.559], [6.799, 6.63, 12.178], [0.638, 4.596, 5.956], [10.442, 4.886, 12.614], [5.017, 7.252, 7.172], [0.908, 10.266, 11.79], [4.994, 10.025, 13.744], [9.304, 4.631, 7.849], [4.519, 5.859, 5.022], [5.155, 7.275, 5.545], [0.322, 10.137, 7.039], [7.702, 2.52, 14.97], [4.109, 10.706, 12.564], [6.736, 7.377, 5.161], [0.232, 2.286, 11.994], [4.384, 8.617, 5.124], [4.37, 9.854, 7.67], [1.213, 7.729, 12.178], [9.795, 3.895, 10.227], [9.833, 3.634, 11.796], [8.979, 3.137, 5.698], [6.37, 1.049, 11.519], [10.008, 3.449, 8.734], [5.605, 2.991, 13.383], [8.328, 3.341, 12.244], [3.984, 3.802, 21.31], [1.929, 2.031, 18.718], [9.227, 2.391, 20.824], [3.986, 2.429, 22.784], [2.237, 4.919, 21.008], [2.591, 5.164, 18.598], [0.485, 3.805, 21.305], [9.235, 8.579, 16.901], [4.029, 9.809, 17.191], [4.678, 6.256, 17.879], [5.733, 2.391, 20.824], [3.982, 7.689, 22.755], [0.326, 6.885, 14.415], [6.001, 3.586, 17.196], [2.645, 10.935, 17.987], [2.239, 10.176, 20.996], [6.025, 2.229, 18.737], [7.461, 6.388, 18.182], [7.485, 5.25, 22.828], [6.148, 5.901, 15.014], [3.981, 5.247, 22.83], [0.488, 9.059, 21.276], [5.733, 6.397, 22.394], [9.233, 4.916, 21.013], [1.842, 3.109, 17.064], [3.99, 10.485, 22.814], [9.237, 1.135, 22.402], [3.972, 4.336, 17.39], [5.732, 4.917, 21.018], [0.487, 5.25, 22.823], [7.487, 9.056, 21.28], [2.159, 3.224, 14.855], [0.484, 7.689, 22.748], [5.73, 7.644, 20.802], [3.932, 3.137, 15.733], [0.907, 4.979, 17.278], [5.742, 10.174, 20.999], [2.237, 7.649, 20.798], [2.86, 8.14, 16.925], [8.55, 5.492, 14.377], [7.482, 2.431, 22.785], [0.489, 10.487, 22.814], [0.486, 2.43, 22.775], [9.195, 2.775, 18.756], [3.989, 9.057, 21.278], [7.482, 7.69, 22.756], [7.408, 1.825, 13.043], [4.154, 8.782, 19.111], [3.053, 3.888, 13.235], [9.572, 5.773, 17.081], [9.229, 7.646, 20.798], [7.491, 10.486, 22.819], [10.555, 1.224, 18.656], [1.88, 1.344, 14.606], [5.361, 0.899, 17.357], [2.236, 6.397, 22.386], [10.529, 9.042, 19.148], [7.482, 3.803, 21.311], [0.422, 3.8, 19.142], [9.366, 7.314, 18.452], [9.234, 6.397, 22.389], [0.811, 6.739, 18.414], [7.457, 3.674, 19.263], [5.74, 1.135, 22.403], [2.24, 2.393, 20.822], [9.204, 10.237, 18.157], [9.237, 10.174, 20.997], [2.24, 1.135, 22.4], [7.812, 1.186, 18.652], [2.731, 7.172, 18.653], [6.055, 7.697, 18.539], [3.869, 9.964, 14.977], [8.808, 2.034, 15.921], [3.624, 8.395, 10.319], [2.281, 10.412, 14.551], [8.275, 8.329, 13.552], [7.681, 4.97, 16.444], [5.677, 2.107, 15.535], [9.119, 3.225, 16.861], [9.164, 0.58, 13.223], [7.149, 5.978, 13.867], [9.206, 11.075, 16.223], [3.062, 7.357, 13.969], [9.537, 9.403, 14.882], [5.605, 8.512, 16.795], [4.297, 6.963, 15.566], [2.707, 5.385, 16.085], [4.019, 2.987, 18.998], [0.414, 4.38, 15.126], [7.668, 8.912, 19.098]]}, "notes_on_the_results": {"known_limit": "Where our DFT code holds a lanthanide's 4f shell in the core, it uses pslibrary's PAW files with an added f projector. That projector was set by agreement with VASP, so a repeat in VASP isn't wholly independent. "}, "run_times": ["melt and quench of 2 cells with the learned potential PET-MAD, 64 runs (162 atoms): 2,083 to 5,245 s each on 4 vCPUs (AMD EPYC, Intel Xeon).", "r²SCAN relaxation in our DFT code, 128 runs (162 atoms): 116 to 1,040 s each on 16 vCPUs (AMD EPYC, Intel Xeon).", "HSE06 single point in our DFT code, 4 runs (162 atoms): 441 to 1,067 s each on 16 vCPUs (AMD EPYC, Intel Xeon)."]}